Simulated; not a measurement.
{"formula": "TiAl3", "space_group": "P6_3/mmc", "property": "orbital make-up of the electronic states", "method": {"name": "r²SCAN, with Löwdin's projections of the states", "program": "our DFT code", "known_error": "In our tests on 61 crystals, our DFT code and VASP agreed within 0.05 eV on a centre and 1 point on a share nine times in ten, but another choice of orbitals often changes a share by 10 to 60% of itself, and typically moves a centre by 0.1 eV, or by 0.3 for an early metal's d and 0.7 for a metal's p."}, "notes": ["Our DFT code projects the states on free atoms' orbitals, made orthogonal by Löwdin's method, and our own script averages over energy, so counts and shares are approximate.", "A shell's centre is the mean energy of the middle 80% of its filled states, over all its element's atoms, and its marks are the means around their 10% and 90% points. Its count includes its share of the bonds, so a formally empty shell has one too.", "Energies are from the Fermi level, and states are counted down to −17 eV. A shell may have gaps between its marks, so its centre is a mean and needn't be a level. Weight in a distant band can pull a mark far out, and the centre too.", "Densities of states are of both spins, and are converged to about 5%, except beside narrow peaks and in dips. Those at the Fermi level are averaged over about 0.1 eV, so beside a steep edge they take in its tail.", "The rest of the states lies in shells that aren't named, such as most elements' outer s, or in no orbital, as between the atoms. Most metals' empty p shells aren't projected on, so their neighbours' counts and shares take in part of that weight."], "caution": "The crystal's structure or ground state is in some doubt; see the notes after the results.", "values": {"filled_shells": {"Ti 3d": {"electrons_per_atom": 3.2, "centre_eV": -1.95, "lower_mark_eV": -4.9, "upper_mark_eV": -0.3}, "Al 3p": {"electrons_per_atom": 2.2, "centre_eV": -4.18, "lower_mark_eV": -8.3, "upper_mark_eV": -1.3}}, "states_at_the_fermi_level_per_eV_per_atom": 0.54, "mean_states_per_eV_per_atom_in_ranges_from_the_fermi_level": {"−1.5 to 0 eV": 0.39, "−0.3 to 0 eV": 0.4, "0 to 0.3 eV": 0.68, "0 to 1.5 eV": 0.78}, "shares_at_the_fermi_level_percent": {"Ti 3d": 58, "Al 3p": 27, "the rest": 15}, "states_at_the_fermi_level_per_eV_per_atom_of_its_element": {"Ti 3d": 1.27, "Al 3p": 0.19}}, "structure": {"cell": {"a": 5.545, "c": 4.681}, "sites": [["Ti", "2c", "1/3", "2/3", 0.25], ["Al", "6h", 0.8345, 0.669, 0.25]], "relaxed_in": "r²SCAN", "starting_structure": "a calculated one from the Open Quantum Materials Database"}, "ground_state": {"method": "r²SCAN", "program": "our DFT code", "energy_above_hull_meV_per_atom": 90, "magnetic_order": "none"}, "notes_on_the_results": {"notes": ["Within 1.5 eV of the Fermi level the density of states, per eV and atom and averaged over about 0.1 eV, is highest (1.11) at +0.90 eV. Within 1.5 eV of the Fermi level it is lowest (0.30) at −1.35 eV.", "The remaining notes are on the crystal's structure and ground state.", "The crystal lies 90 meV per atom above another structure of this formula, in space group I4/mmm."]}, "run_times": {"this_property": ["Our DFT code, r²SCAN single point with density of states (8 atoms, 8×8×8 k-mesh, 14×14×14 k-mesh for the density of states): 20 s on 4 vCPUs (AMD EPYC)."]}}